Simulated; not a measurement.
{"formula": "GeS", "space_group": "Pmma", "property": "one free layer's structure and bands, and the energy to peel it off the crystal", "method": {"name": "r²SCAN+rVV10, with HSE06 for the gap that is marked so", "program": "dft", "known_error": "In our tests its exfoliation energies lay within the wide scatter of measurements for three crystals and 35% under the one measurement for a fourth, the gaps of 11 monolayers were on average a fifth narrower than tunnelling spectra give on a substrate (which itself narrows them), and the ionisation energies of three dichalcogenides were within 0.15 eV of the usual values on a substrate, so that with the narrow gaps their affinities came out 0.4 to 0.6 eV too large, while wide-gap BN's ionisation energy was 1.5 eV too small. Those tests were all without HSE06."}, "notes": ["X lies along the layer's a, and Y along its b.", "The layer's values leave out spin–orbit coupling.", "The shortest contact between the crystal's layers is S–S.", "The layer was relaxed with about 14 Å of vacuum between its images, keeping its symmetry, and wasn't tested for distortions or unstable vibrations. Its cell is converged to about 0.3% by its stress, with any steps made between relaxations in fixed cells.", "The space group and the ground state are the bulk crystal's, as are the sizes of the errors in the later notes, though their warnings about the method hold for the layer too."], "caution": "Some of these results are doubtful; see the notes after them.", "structure": {"free_layer": {"layer_group_in_its_standard_setting": "pmma", "cell": {"a": 3.41, "b": 4.137, "gamma": 90.0}, "columns": ["element", "x", "y", "height_Å"], "atoms": [["Ge", 0.0, 0.75, -0.68], ["Ge", 0.0, 0.25, 0.68], ["S", 0.5, 0.75, -2.124], ["S", 0.5, 0.25, 2.124]], "relaxed_in": "r²SCAN+rVV10"}, "bulk_crystal": {"cell": {"a": 4.137, "b": 3.41, "c": 7.447}, "sites": [["Ge", "2e", 0.25, 0, 0.0912], ["S", "2f", 0.25, 0.5, 0.2855]], "relaxed_in": "r²SCAN+rVV10", "starting_structure": "a calculated one from the Alexandria database"}}, "values": {"exfoliation_energy_meV_per_Å2": 9.5, "exfoliation_energy_meV_per_atom": 33, "exfoliation_energy_from_a_better_stacking_meV_per_Å2": 15.4, "layer_band_gap_eV": 0.42, "layer_gap_is_direct": null, "layer_least_direct_gap_eV": 0.49, "layer_least_direct_gap_at": "Γ", "layer_band_gap_hse06_eV": 0.97, "layer_ionisation_energy_eV": 5.23, "layer_electron_affinity_eV": 4.81, "layer_magnetic_order": "none", "layer_thickness_between_outermost_nuclei_Å": 4.25, "layer_strain_when_freed_percent": 0.0, "layer_spacing_in_the_crystal_Å": 7.45, "shortest_contact_between_layers_Å": 3.81}, "ground_state": {"method": "r²SCAN+rVV10", "program": "dft", "energy_above_hull_meV_per_atom": 50, "magnetic_order": "none"}, "notes_on_the_results": {"notes": ["By an estimate from runs of rigid layers, the crystal would gain 5.9 meV/Å² by sliding its layers to another stacking.", "The layer's gap comes out indirect, with its valence top at Γ and its conduction bottom at X, but by under 0.1 eV, too little for the method to settle.", "In HSE06, by the DFT code, at the same positions and without spin–orbit coupling, the layer's gap is 0.97 eV, direct or nearly so. The crystal's gap in HSE06 is 0.63 eV.", "The remaining notes are on the crystal's structure and ground state.", "Another structure of this formula, a measured one (COD 2107064) in space group Pnma, lies 30 meV per atom below the crystal.", "The ground state's bands, in r²SCAN+rVV10, touch or overlap only slightly, and that functional can close a real gap."]}, "run_times": {"this_property": ["r²SCAN+rVV10 single point, 17 runs (4 atoms, 2,016 k-points): 8 to 30 s each on 16 vCPUs (AMD EPYC), summing to 4.2 min.", "r²SCAN+rVV10 single point, 3 runs (4 atoms): from 7 s (72 k-points, cell with vacuum) to 21 s (2,016 k-points) on 4 vCPUs (AMD EPYC), summing to 45 s.", "r²SCAN+rVV10 relaxation in a fixed cell, 3 runs (4 atoms, 224 k-points, cell with vacuum): from 6 s to 10 s (both of those: 4 steps) on 16 vCPUs (AMD EPYC), summing to 26 s.", "r²SCAN+rVV10 single point with band energies, 2 runs (4 atoms, 72 k-points, cell with vacuum): 8 s (bands at 15 k-points) and 22 s (bands at 112 k-points) on 4 vCPUs (AMD EPYC).", "HSE06 single point with band energies, 2 runs (4 atoms): 14 s (70 k-points, bands at 2 k-points) and 16 s (128 k-points, bands at 4 k-points) on 16 vCPUs.", "HSE06 single point (4 atoms, 128 k-points): 9 s on 16 vCPUs (AMD EPYC).", "Together these used 89 vCPU-minutes."]}}